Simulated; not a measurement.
{"formula": "Mn2Co3Al", "space_group": "Cmmm", "property": "relaxed structure and formation energy", "method": {"name": "r²SCAN", "program": "dft", "known_error": "On magnetic metals in our tests, it missed measured formation enthalpies by 0.08 eV per atom and volumes by 2% on average. Its competing phases and elements may have used one too. Put on one zero, their energies agreed within 0.13 meV per atom in nine of ten, but about one magnetic run in fifty ended in another state."}, "notes": ["A learned potential took the relaxation's first steps, and DFT finished it. No distortion of lower symmetry was looked for, except any that an order of spins or orbitals brings, so the crystal may be unstable against one.", "The hull is built from a list of measured and predicted phases of these elements, in the same method. Most of those were relaxed by a learned potential and then loosely by DFT, which in a few left the potential's cell as it was.", "In our tests the cohesive energies of 22 transition metals missed by 0.4 eV per atom on average, and a compound carries its elements' errors in proportion.", "The states at the Fermi level are averaged over about 0.1 eV.", "A label such as Co1 counts that element's sites, in the structure's order.", "The formation energy is relative to antiferromagnetic δ-Mn (lower in r²SCAN than its usual form), ferromagnetic fcc Co (lower in r²SCAN than its usual form) and fcc Al.", "Our list of phases has no other structure of this formula, so none was compared.", "r²SCAN puts the magnetic metals Cr, Fe and Co too low in energy beside many of their compounds, so one that has been made can seem unstable, most of all where that element is among its competing phases. In our tests, the formation energies of CoSb, Co₂P, Zr₂Co, HfCo₂, FeGe, FeSi and Cr₃Si lay about 0.1 to 0.2 eV per atom above measured ones, but those of Pt's alloys with Cr or Fe (CrPt₃, FePt, FePt₃ and Fe₃Pt) lay about as far below.", "r²SCAN can give a metal moments that are too large, or that the real one lacks, and can choose the wrong order."], "structure": {"cell": {"a": 3.992, "b": 11.992, "c": 2.856}, "sites": [["Mn", "4i", 0, 0.3348, 0], ["Co", "2c", 0.5, 0, 0.5], ["Co", "4j", 0, 0.1685, 0.5], ["Al", "2a", 0, 0, 0]], "relaxed_in": "r²SCAN", "before_relaxation": {"source": "a calculated one from the Alexandria database", "space_group": "Cmmm", "cell": {"a": 4.01, "b": 12.045, "c": 2.878}, "sites": [["Mn", "4i", 0, 0.3351, 0], ["Co", "2c", 0.5, 0, 0.5], ["Co", "4j", 0, 0.1694, 0.5], ["Al", "2a", 0, 0, 0]]}}, "values": {"formation_energy_eV_per_atom": -0.269, "energy_above_hull_meV_per_atom": 36, "cohesive_energy_eV_per_atom": 4.31, "band_gap_eV": 0.0, "states_at_fermi_level_per_eV_per_atom": 0.37, "unenhanced_sommerfeld_coefficient_mJ_per_K2_per_mol_of_atoms": 0.87, "density_g_per_cm3": 7.62, "volume_Å3_per_atom": 11.39, "magnetic_order": "ferromagnetic", "kind_of_order_is_decided_in_this_method": true, "net_moment_μB_per_formula_unit": 8.08, "dimensions_of_bonding": 3, "is_polar": false, "nearest_neighbours_Å": {"Mn–Co": 2.44, "Co–Al": 2.45}, "neighbours": {"Mn": "8 Co (2 at 2.44 and 6 at 2.45 Å), 2 Al at 2.81 Å and 4 Mn (2 at 2.85 and 2 at 2.86 Å)", "Co1": "4 Mn at 2.44 Å, 4 Al at 2.45 Å and 6 Co (4 at 2.84 and 2 at 2.86 Å)", "Co2": "6 Mn at 2.45 Å, 2 Al at 2.47 Å and 6 Co (2 at 2.79, 2 at 2.84 and 2 at 2.86 Å)", "Al": "8 Co (4 at 2.45 and 4 at 2.47 Å), 4 Mn at 2.81 Å and 2 Al at 2.86 Å"}, "lowest_mixture_of_other_formulas": [{"formula": "CoAl", "space_group": "Pm-3m", "share_of_atoms": 0.333, "formation_energy_eV_per_atom": -0.537, "structure_is_from": "the Materials Project"}, {"formula": "MnCo2", "space_group": "Cmmm", "share_of_atoms": 0.333, "formation_energy_eV_per_atom": -0.151, "structure_is_from": "our own calculations"}, {"formula": "Mn2Co", "space_group": "I4/mmm", "share_of_atoms": 0.333, "formation_energy_eV_per_atom": -0.227, "structure_is_from": "our own calculations"}], "energy_above_that_mixture_meV_per_atom": 36}, "notes_on_the_results": {"notes": ["The relaxed crystal is itself among the listed phases, one from Alexandria."]}, "run_times": {"relaxation_and_ground_state": ["The learned potential PET-OMat, first guess at the structure, which DFT may not use (6 atoms): 9 s on 4 vCPUs (AMD EPYC).", "r²SCAN single point, 13 runs: from 5 s (6 atoms, 120 k-points, spin-polarised) to 51 s (6 atoms, 1,296 k-points, spin-polarised) on 4 vCPUs, summing to 4.0 min.", "r²SCAN single point, 10 runs (spin-polarised): from 7 s (12 atoms, 288 k-points, light settings) to 16 s (24 atoms, 144 k-points, light settings) on 16 vCPUs (AMD EPYC), summing to 1.9 min.", "r²SCAN relaxation, 7 runs (spin-polarised): from 14 s (6 atoms, 1,296 k-points, 4 steps) to 53 s (24 atoms, 168 k-points, 9 steps) on 16 vCPUs, summing to 2.9 min.", "r²SCAN single point, 5 runs (spin-polarised, light settings): from 21 s (6 atoms, 432 k-points) to 4.4 min (12 atoms, 243 k-points) on 4 vCPUs (AMD EPYC), summing to 8.9 min.", "r²SCAN single point, 7 runs (12 atoms, spin-polarised, light settings): from 24 s to 2.8 min (both of those: 288 k-points) on 16 vCPUs (AMD EPYC), summing to 10 min.", "r²SCAN single point, with its SCF unconverged, 2 runs (12 atoms, 240 k-points, spin-polarised, light settings): 4.5 to 5.3 min each on 4 vCPUs (AMD EPYC).", "r²SCAN single point with band energies, 3 runs (6 atoms, 1,296 k-points, spin-polarised): from 24 s (bands at 30 k-points) to 66 s (bands at 472 k-points) on 4 vCPUs, summing to 2.0 min.", "Together these used 5.7 vCPU-hours."]}}